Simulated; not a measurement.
{"formula": "Li3LuS3", "space_group": "R-3", "property": "electric field gradients and quadrupole couplings", "method": {"name": "r²SCAN", "program": "dft", "known_error": "In our tests on 74 crystals, 83 quadrupole couplings of various elements lay typically 10% from the measured ones, and within 25% four times in five, though small ones can be far off."}, "notes": ["The gradients are for atoms at rest. Vzz is the tensor's principal value of largest size. A coupling is the size of eQVzz/h, for the isotope's tabulated quadrupole moment Q (Stone, IAEA, INDC(NDS)-0833, 2021).", "Spin–orbit coupling is left out, which can move the gradients at and beside Lu. In our tests it moved some heavy elements' by next to nothing, and Bi's in Bi₂Se₃ by over half.", "The remaining notes are on the crystal's structure and ground state.", "The gap in r²SCAN is typically 20 to 30% too narrow, by our tests."], "caution": "Some of these results are doubtful; see the notes after them.", "values": {"sites": {"Li": {"Vzz_1e21_V_per_m2": -0.039, "asymmetry": 0.54, "Vzz_axis": "at 31° to its shortest bond (to S)", "isotope": "7Li", "quadrupole_coupling_size_MHz": 0.038, "highest_NQR_line_MHz": 0.02}, "Lu": {"Vzz_1e21_V_per_m2": -1.53, "asymmetry": 0.0, "isotope": "175Lu", "quadrupole_coupling_size_MHz": 129, "highest_NQR_line_MHz": 27.7}, "S": {"Vzz_1e21_V_per_m2": 1.45, "asymmetry": 0.88, "isotope": "33S", "quadrupole_coupling_size_MHz": 2.43, "highest_NQR_line_MHz": 1.36}}}, "structure": {"cell": {"a": 6.893, "c": 19.003}, "sites": [["Li", "18f", 0.0103, 0.3025, 0.1206], ["Lu", "6c", 0, 0, 0.3337], ["S", "18f", 0.0045, 0.3679, 0.9178]], "relaxed_in": "r²SCAN", "starting_structure": "a guess, made by putting other elements into a known structure and scaling its cell"}, "ground_state": {"method": "r²SCAN", "program": "dft", "energy_above_hull_meV_per_atom": 29, "magnetic_order": "none"}, "notes_on_the_results": {"notes": ["Where the asymmetry is near 1, Vzz's sign and axis say little."]}, "run_times": {"this_property": ["r²SCAN single point with electric field gradients (14 atoms, 196 k-points): 18 s on 4 vCPUs (Intel Xeon)."]}}